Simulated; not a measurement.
{"formula": "Cs2Ag3Br5", "space_group": "C2/m", "property": "effective masses", "method": {"name": "r²SCAN+rVV10 without spin–orbit coupling or phonons, as the bare bands' conductivity masses, averaged over each edge's carriers at 300 K", "program": "The DFT code and BoltzTraP2 26.3.1", "known_error": "In our tests against HSE06 with spin–orbit coupling, r²SCAN's mean masses were 8% off for the electrons of 12 semiconductors and 13% off for the holes of nine, which were mostly too light."}, "notes": ["A carrier's mass is the harmonic mean over directions.", "The distance to the next band is the least at one k-point, among the states within 0.1 eV of the edge.", "Coordinates of k are in the reciprocal axes of the conventional cell.", "The remaining notes are on the crystal's structure and ground state.", "r²SCAN+rVV10 puts Cu's and Ag's filled d levels too high, so such a compound's gap is typically 1 to 2 eV too narrow, and can close."], "values": {"electron_mass_mₑ": 0.38, "electron_masses_by_direction_mₑ": {"along b": 0.33, "at 16° from the normal to the bc plane": 0.38, "at 16° from c": 0.43}, "electron_density_of_states_mass_mₑ": 0.37, "effective_density_of_conduction_states_at_300_K_per_cm3": 5.7e+18, "conduction_bottom_at": "Γ", "distance_to_the_next_conduction_band_eV": 1.57, "hole_mass_mₑ": 1.9, "hole_masses_by_direction_mₑ": {"along c": 0.67, "along b": 14, "normal to the bc plane": 49}, "hole_density_of_states_mass_mₑ": 6.1, "effective_density_of_valence_states_at_300_K_per_cm3": 3.7e+20, "valence_top_at": "near k = (0.97, 0.42, −0.5)", "distance_to_the_next_valence_band_eV": 0.09}, "structure": {"cell": {"a": 15.896, "b": 4.424, "c": 9.714, "beta": 112.29}, "sites": [["Cs", "4i", 0.1739, 0, 0.7128], ["Ag", "2a", 0, 0, 0], ["Ag", "4i", 0.4463, 0, 0.7424], ["Br", "2d", 0, 0.5, 0.5], ["Br", "4i", 0.1569, 0, 0.3237], ["Br", "4i", 0.3886, 0, 0.0382]], "relaxed_in": "r²SCAN+rVV10", "starting_structure": "a calculated one, made by putting other elements into a structure from the Materials Project or the Crystallography Open Database and relaxing it with the learned potential PET-OMat"}, "ground_state": {"method": "r²SCAN+rVV10", "program": "dft", "energy_above_hull_meV_per_atom": 8, "magnetic_order": "none"}, "run_times": {"this_property": ["r²SCAN+rVV10 single point with band energies, 5 runs (10 atoms, 36 k-points): from 9 s (bands at 58 k-points) to 18 s (bands at 320 k-points) on 16 vCPUs (Intel Xeon), summing to 77 s.", "r²SCAN+rVV10 single point with band energies, 2 runs (10 atoms, 36 k-points): 8 s (bands at 1 k-point) and 15 s (bands at 33 k-points) on 4 vCPUs (Intel Xeon).", "BoltzTraP2, band interpolation and Boltzmann transport (10 atoms, 5 bands, 607 irreducible k-points): 24 s on 4 vCPUs (AMD EPYC).", "Together these used 24 vCPU-minutes."]}}